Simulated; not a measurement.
{"formula": "RbNiNpSe3", "space_group": "P2_1/m", "property": "orbital make-up of the electronic states", "method": {"name": "r²SCAN+rVV10, with Löwdin's projections of the states", "program": "our DFT code", "known_error": "In our tests on 61 crystals, our DFT code and VASP agreed within 0.05 eV on a centre and 1 point on a share nine times in ten, but another choice of orbitals often changes a share by 10 to 60% of itself, and typically moves a centre by 0.1 eV, or by 0.3 for an early metal's d and 0.7 for a metal's p."}, "notes": ["Our DFT code projects the states on free atoms' orbitals, made orthogonal by Löwdin's method, and our own script averages over energy, so counts and shares are approximate.", "A shell's centre is the mean energy of the middle 80% of its filled states, over all its element's atoms, and its marks are the means around their 10% and 90% points. Its count includes its share of the bonds, so a formally empty shell has one too.", "Energies are from the Fermi level, and states are counted down to −12 eV, or −17 for Rb 4p, Np 6d and Se 4p. A shell may have gaps between its marks, so its centre is a mean and needn't be a level. Weight in a distant band can pull a mark far out, and the centre too.", "In reality the 5f states of Np are much changed by spin–orbit coupling and by correlation, which are left out, so their figures are only a rough guide.", "Densities of states are of both spins, and are converged to about 5%, except beside narrow peaks and in dips. Those at the Fermi level are averaged over about 0.1 eV, so beside a steep edge they take in its tail.", "The empty d shell of Rb isn't projected on, though those of Ca, Sr and Ba are. So the other atoms' figures take in part of that weight, and can read up to about a fifth higher than they would beside one of those three.", "The rest of the states lies in shells that aren't named, such as most elements' outer s, or in no orbital, as between the atoms. Most metals' empty p shells aren't projected on, so their neighbours' counts and shares take in part of that weight.", "The d shell of Np is wide enough to take in part of the neighbours' states, so its weight in the filled states and at the Fermi level can be too high.", "These states are calculated without spin–orbit coupling, which would split Rb 4p and Se 4p.", "The remaining notes are on the crystal's structure and ground state.", "A partly filled 5f shell has several states in r²SCAN, and a calculation can end in one that is up to 0.1 eV per atom above the lowest, with another gap and another ranking of the magnetic orders.", "The ground state's moments on neptunium are the spins alone, without the orbital moments that spin–orbit coupling brings. The real moments on neptunium, and their order, may be quite different, or they may vanish.", "r²SCAN puts the filled 5f levels of neptunium too high and the empty ones too low, which can close a gap.", "Without a U, r²SCAN+rVV10 can turn an insulating sulfide or selenide with moments into a metal, as r²SCAN did GaV₄S₈ in our tests, though most such metals had no gap in HSE06 either.", "r²SCAN+rVV10 can give a metal moments that are too large, or that the real one lacks, and can choose the wrong order."], "caution": "The crystal's structure or ground state is in some doubt; see the notes after the results.", "structure": {"cell": {"a": 9.378, "b": 4.092, "c": 9.511, "beta": 108.59}, "sites": [["Rb", "2e", 0.1982, 0.25, 0.2371], ["Ni", "2e", 0.0785, 0.25, 0.5883], ["Np", "2e", 0.6751, 0.25, 0.1578], ["Se", "2e", 0.1171, 0.25, 0.8519], ["Se", "2e", 0.5401, 0.25, 0.8364], ["Se", "2e", 0.8135, 0.25, 0.471]], "relaxed_in": "r²SCAN+rVV10", "starting_structure": "a calculated one from the Alexandria database"}, "values": {"filled_shells": {"Rb 4p": {"electrons_per_atom": 6.0, "centre_eV": -11.28, "lower_mark_eV": -11.5, "upper_mark_eV": -11.2}, "Ni 3d": {"electrons_per_atom": 8.7, "centre_eV": -2.17, "lower_mark_eV": -4.0, "upper_mark_eV": -0.7}, "Np 6d": {"electrons_per_atom": 2.2, "centre_eV": null, "lower_mark_eV": null, "upper_mark_eV": -1.5}, "Np 5f": {"electrons_per_atom": 4.1, "centre_eV": -0.75, "lower_mark_eV": -2.1, "upper_mark_eV": -0.3}, "Se 4p": {"electrons_per_atom": 4.7, "centre_eV": -2.86, "lower_mark_eV": -4.5, "upper_mark_eV": -1.2}}, "states_at_the_fermi_level_per_eV_per_atom": 0.27, "mean_states_per_eV_per_atom_in_ranges_from_the_fermi_level": {"−1.5 to 0 eV": 0.98, "−0.3 to 0 eV": 0.37, "0 to 0.3 eV": 0.25, "0 to 1.5 eV": 0.38}, "shares_at_the_fermi_level_percent": {"Np 5f": 45, "Ni 3d": 28, "Se 4p": 20, "Np 6d": 4, "the rest": 3}, "states_at_the_fermi_level_per_eV_per_atom_of_its_element": {"Ni 3d": 0.44, "Np 6d": 0.062, "Np 5f": 0.72, "Se 4p": 0.11}}, "ground_state": {"method": "r²SCAN+rVV10", "program": "our DFT code", "energy_above_hull_meV_per_atom": 30, "magnetic_order": "antiferromagnetic", "kind_of_order_is_decided_in_this_method": false}, "notes_on_the_results": {"notes": ["Part of Np 6d lies far down, among the s bands, which pull its lower mark down to −12.8 eV, and can pull its centre too, which comes out at −4.13 eV, so neither is given as a value.", "Within 1.5 eV of the Fermi level the density of states, per eV and atom and averaged over about 0.1 eV, is highest (1.87) at −0.65 eV. It stays above half of that from −0.83 to −0.38 eV. Within 1.5 eV of the Fermi level it is lowest (0.089) at +1.00 eV.", "The remaining notes are on the crystal's structure and ground state.", "The magnetic order is undecided, since the lowest states are too close to rank with confidence."]}, "run_times": {"this_property": ["Our DFT code, r²SCAN+rVV10 single point with density of states (24 atoms, 108 k-points, 480-point k-mesh for the density of states, spin-polarised): 9.8 min on 32 vCPUs (Intel Xeon)."]}}